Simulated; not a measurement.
{"formula": "C6H17NO2P2", "space_group": "P-1", "property": "spin–orbit splittings at the band edges", "method": {"name": "r²SCAN with spin–orbit coupling", "program": "dft", "known_error": "In our tests on 11 semiconductors with no atom heavier than tellurium, r²SCAN's split-off energies were typically 5% under the measured ones (in Carrier and Wei, arXiv:cond-mat/0403409), while its gaps are usually too narrow, and its spin splittings have had only one test against measurement (Sakano et al., arXiv:1205.3005)."}, "notes": ["The bands, and so the gap, were made self-consistent with spin–orbit coupling, with no atom moved.", "The crystal has an inversion, which with time reversal keeps every level twofold, so no band's spins are split.", "Coordinates of k are in the reciprocal axes of the conventional cell.", "The remaining notes are on the crystal's structure and ground state.", "In a crystal of molecules, the gap in r²SCAN+rVV10 was typically 35 to 45% narrower than by G₀W₀ in our tests."], "values": {"r²SCAN_gap_without_the_coupling_eV": 5.14, "r²SCAN_gap_with_the_coupling_eV": 5.14, "valence_top_at": "zone-boundary point k = (0.5, 0, −0.5)", "conduction_bottom_at": "Γ", "valence_spin_splitting_meV": 0, "valence_spin_splitting_coefficient_α_eV_Å": 0, "conduction_spin_splitting_meV": 0, "conduction_spin_splitting_coefficient_α_eV_Å": 0}, "structure": {"cell": {"a": 5.252, "b": 8.87, "c": 10.205, "alpha": 76.9, "beta": 89.85, "gamma": 87.19}, "sites": [["C", "2i", 0.1942, 0.4554, 0.1373], ["C", "2i", 0.2082, 0.2512, 0.3977], ["C", "2i", 0.2072, 0.5813, 0.3722], ["C", "2i", 0.2245, 0.1892, 0.8601], ["C", "2i", 0.2299, 0.0738, 0.6169], ["C", "2i", 0.2292, 0.8644, 0.8717], ["H", "2i", 0.0014, 0.2722, 0.4025], ["H", "2i", -0.0007, 0.5829, 0.3695], ["H", "2i", 0.013, 0.5403, 0.853], ["H", "2i", 0.0175, 0.1879, 0.8526], ["H", "2i", 0.0222, 0.0835, 0.6276], ["H", "2i", 0.0219, 0.881, 0.8627], ["H", "2i", 0.244, 0.1587, 0.3426], ["H", "2i", 0.2549, 0.3602, 0.0911], ["H", "2i", 0.2539, 0.5638, 0.0735], ["H", "2i", 0.2742, 0.9691, 0.5776], ["H", "2i", 0.2725, 0.5627, 0.4765], ["H", "2i", 0.2717, 0.6921, 0.3148], ["H", "2i", 0.2802, 0.1622, 0.9661], ["H", "2i", 0.2885, 0.3029, 0.8093], ["H", "2i", 0.2837, 0.8409, 0.9778], ["H", "2i", 0.2937, 0.7685, 0.8269], ["H", "2i", 0.4882, 0.7908, 0.4729], ["P", "2i", 0.3382, 0.428, 0.3011], ["P", "2i", 0.3653, 0.0407, 0.7855], ["O", "2i", 0.3483, 0.963, 0.2137], ["O", "2i", 0.3753, 0.5834, 0.7002], ["N", "2i", 0.3187, 0.2158, 0.5328]], "relaxed_in": "r²SCAN+rVV10", "starting_structure": "a calculated one from the Materials Project"}, "ground_state": {"method": "r²SCAN+rVV10", "program": "dft", "energy_above_hull_meV_per_atom": 69, "magnetic_order": "none"}, "notes_on_the_results": {"notes": ["Without the coupling, neither edge is a threefold level that lies clear of the other bands, so no split-off energy is given."]}, "run_times": {"this_property": ["r²SCAN single point, 2 runs (56 atoms): 7 s (24 k-points) and 15 s (96 k-points) on 16 vCPUs (AMD EPYC).", "r²SCAN single point with band energies, 2 runs (56 atoms, 24 k-points): 11 s (bands at 36 k-points) and 19 s (bands at 81 k-points) on 16 vCPUs (AMD EPYC).", "r²SCAN+SOC single point with band energies (56 atoms, 24 k-points, with a search for the band edges over many further k-points): 23 s on 16 vCPUs (AMD EPYC).", "Together these used 20 vCPU-minutes."]}}